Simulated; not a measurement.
{"formula": "Y3Al5O12", "space_group": "Ia-3d", "property": "sound speeds, the Debye temperature, and rough estimates of the thermal conductivity", "method": {"name": "Christoffel's equation for sound, starting from the crystal as relaxed in PBE+D3", "program": "dft", "run_in": "PBE+D3", "by_quantity": ["Debye temperature, longitudinal speed of sound, transverse speed of sound: PBE+D3, from the elastic constants"], "in_general": "The elastic constants, from strained cells in the ground state's own method, give the speeds and the Debye temperature. Cahill's model gives the conductivity of a glass, and Slack's formula a rough one for the crystal, with no scattering calculated and the anharmonicity guessed from Poisson's ratio. In our test on 51 measured crystals, with r²SCAN's elastic constants, Slack's was typically off by a factor of 2.6, either way. The ground state's own program gives the stresses. Our own scripts fit the elastic constants to them, and apply the published formulas."}, "values": {"longitudinal_sound_speed_of_a_polycrystal_in_km/s": 8.37, "shear_sound_speed_of_a_polycrystal_in_km/s": 4.83, "Debye_mean_of_the_sound_speeds_in_km/s": 5.36, "highest_sound_speed_in_any_direction_in_km/s": 8.39, "lowest_sound_speed_in_any_direction_in_km/s": 4.79, "acoustic_impedance_of_a_polycrystal_in_MRayl": 37.9, "Debye_temperature_from_the_elastic_constants_in_K": 721, "least_lattice_thermal_conductivity_at_300_K_by_Cahill's_model_in_W/(m_K)": 1.49, "lattice_thermal_conductivity_at_300_K_by_Slack's_formula_in_W/(m_K)": 6.3}, "structure": {"cell": {"a": 12.03}, "sites": [["Y", "24c", 0.125, 0, 0.25], ["Al", "16a", 0, 0, 0], ["Al", "24d", 0.375, 0, 0.25], ["O", "96h", 0.0304, 0.0511, 0.649]], "relaxed_in": "PBE+D3", "starting_structure": "a measured one from the Crystallography Open Database"}, "notes_on_the_results": {"notes": ["Sound, from the elastic constants by the DFT code's PBE+D3: in a polycrystal 8.37 km/s lengthwise and 4.83 in shear, from a bulk modulus of 177 GPa, a shear modulus of 106 GPa and a density of 4.53 g/cm³. Its acoustic impedance is 37.9 MRayl.", "The three waves' speeds in km/s are 8.34, 4.86 and 4.86 along a. Over all directions they range from 4.79 to 8.39.", "Debye temperature: 721 K, from a mean speed of 5.36 km/s, which is over the single crystal's directions and weights the slowest waves most.", "Cahill's model gives 1.49 W/(m K) at 300 K for the conductivity that its lattice would have as a glass, which is roughly the least that it could have.", "Slack's formula gives 6.3 W/(m K) at 300 K, for 80 atoms in the primitive cell and a Grüneisen parameter of 1.50, which is only guessed from Poisson's ratio, 0.25. No scattering of phonons was calculated."]}, "run_times": {"this_calculation": ["PBE+D3 relaxation in a fixed cell for the elastic constants, 2 runs (80 atoms, 3×3×3 k-mesh, 5 steps): 25 s each on 16 vCPUs (AMD EPYC)."]}}